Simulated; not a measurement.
{"material": "rutile TiO₂ with 1 Al for Ti and 1 F for O in 8 formula units, in the lowest arrangement found, as a (001) film at −2% biaxial strain", "wanted": "its permittivity, soft modes and gap, as a capacitor's dielectric", "series": ["rutile TiO₂ with 1 Al for Ti in 8 formula units, made neutral, in the lowest arrangement found, as a (001) film at −2% biaxial strain: what makes it neutral changes", "rutile TiO₂ with 1 Al for Ti and 1 F for O in 8 formula units, in the lowest arrangement found, as a (hkl) film at −2% biaxial strain: the film's plane changes", "rutile TiO₂ with 1 Al for Ti and 1 F for O in 8 formula units, in the lowest arrangement found, as a (001) film under biaxial strain: the strain changes"], "method": "Plane-wave PAW DFT in VASP 6.6.1 (a patched build, r10), at 0 K and without spin, in a neutral periodic cell, Ti₇AlO₁₅F. It has a cutoff of 600 eV, mostly the GW potentials, a correction for Pulay stress, and 16 k-points, moved a quarter of a step off Γ. The learned potential PET-MAD relaxed all 5 distinct arrangements of the added and missing atoms, and the film keeps the stress-free cell's. It then searched for distortions from 33 shaken starts, and PBEsol relaxed its lowest minimum. The arrangements had two searches, of which the second and longer favoured symmetric ones, and replaced the first only if PBEsol put it 3 meV per formula unit lower. Each functional relaxed the atoms and the lattice itself, and went on downhill wherever a vibration at Γ was unstable, alone or with a strain, whose stiffness was taken from the learned potential. So only distortions with this cell's period were tried. The film is a bulk cell with no surfaces, which can stretch and shear out of its plane. Its strain is counted from the stress-free cell's lattice in the same functional, with the shear that its dopants' order gives it, and is positive in tension. Force constants are by central differences: along all 69 directions in PBEsol, and along the soft and polar ones (12 in r²SCAN+rVV10 and 12 in the LDA) in the others, with PBEsol's between the rest. Optical permittivities and Born charges are by perturbation theory, which VASP doesn't have for meta-GGAs. So each permittivity that is labelled r²SCAN+rVV10 has that functional's structure and forces, but PBEsol's optical part and Born charges on that structure. For fields of 1 MV/cm, the atoms are relaxed at fixed strain under the field's forces on their zero-field Born charges, with the symmetry that the field leaves. Gaps are on a finer mesh through Γ. A hybrid's is for the r²SCAN+rVV10 structure, as PBEsol's gap there plus the hybrid's change from it on a coarse mesh. The dielectric-dependent hybrid is PBE0 with its share of exact exchange set to 1 over PBEsol's mean optical permittivity there.", "definitions": "Permittivities are relative and at fixed strain, for one domain with classical ions at 0 K, and have no part from moving walls, hopping defects or carriers. a, b and c are the conventional axes of the ideal rutile structure, as this cell deforms them. Where it shears them, values along a, b and c are along the three perpendicular directions that lie nearest to them. A mean is a third of the trace. A numerical range is for every force constant being 0.1 eV/Å² stiffer or softer, and a permittivity is given as over a value where a direction that carries a dipole is too flat to resolve. The permittivity between two fields is the change in electric displacement over the change in field, each applied to the relaxed cell. An axis's soft mode is the lowest transverse vibration that gives at least a tenth of the ions' permittivity along it, or else the one that gives most. Where several give about a tenth, a slight change in the forces can change which that is. Even with no strain, a film's plane can split equal vibrations, and so their share. A negative frequency is an imaginary one. A polar distortion is one that allows a polarisation which the ions on their ideal sites wouldn't, and may be only a dopant's off-centring. Shifts are from the nearest ideal sites, less the anions' mean shift. Their polarisation has no part from the electrons, and includes that of the atoms that move around a dopant or vacancy, which isn't ferroelectricity. Space groups hold within 0.012 Å, and coordinations are Hoppe's effective ones. A cell's framework is the bonds of the cations on Ti's sites, up to 1.3 times each one's mean length. The cell counts as its phase while it keeps most of the ideal framework's bonds, gains few others, and keeps roughly its shape, so it may be tilted, distorted, or rebuilt around a dopant.", "known_errors": ["Against measurements, where the first method is judged by marks that were set beforehand. In these checks alone, a cell with any polar distortion counts as having a 1/ε of 0, since none of the measured crystals is ferroelectric.", "1/ε of rutile, anatase, SnO₂ and GeO₂ at room temperature, in r²SCAN+rVV10, PBEsol and the LDA: 7 values are off by a mean 27%, 31% and 21%, or with signs −23%, −31% and −19% (mark 20%). That misses.", "1/ε of rutile, titanates and BaZrO₃ under 50 K, in r²SCAN+rVV10, PBEsol and the LDA: 6 values are off by a mean 32%, 49% and 31%, or with signs −27%, −49% and −2.7% (mark 20%). That misses.", "1/ε between undoped oxides or their axes, in r²SCAN+rVV10, PBEsol and the LDA: 20 changes are off by 23%, 24% and 26% of their mean size (mark 50%); the sign is right in 20, 20 and 20 of 20 (mark 80%). That passes. Scored again afterwards, with each polar cell's own permittivity: 20 changes are off by 24%, 26% and 26% of their mean size; the sign is right in 20, 19 and 20 of 20.", "1/ε with doping or alloying, in rutile, perovskites and MgO, where Al in rutile has only a sign, in r²SCAN+rVV10, PBEsol and the LDA: 7 changes are off by 132%, 122% and 136% of their mean size (mark 50%); the sign is right in 8, 5 and 7 of 10 (mark 80%). That misses. Scored again afterwards, with each polar cell's own permittivity: 7 changes are off by 62%, 72% and 63% of their mean size; the sign is right in 8, 6 and 7 of 10.", "Anatase's soft mode under strain, with no measurement on strained rutile, in r²SCAN+rVV10, PBEsol and the LDA: 3 changes are off by 113%, 121% and 62% of their mean size (mark 50%); the sign is right in 3, 3 and 3 of 3 (mark 100%). That misses.", "SrTiO₃'s permittivity between ±1 MV/cm at room temperature, from a fit that is probably extrapolated, and which of two directions in rutile a field lowers more, in r²SCAN+rVV10, PBEsol and the LDA: 1 value is off by 39%, 54% and 17%, or with signs 39%, 54% and 17% (mark 30%); the sign is right in 1, 1 and 1 of 1 (mark 100%). That misses.", "Undoped oxides' soft modes at room temperature, in r²SCAN+rVV10, PBEsol and the LDA: 11 values are off by a mean 17%, 27% and 15%, or with signs −14%, −27% and −9% (mark 15%). That misses.", "Lattice constants from rutile to RuO₂, IrO₂ and SnO₂, in r²SCAN+rVV10, PBEsol and the LDA: 6 changes are off by 10%, 17% and 16% of their mean size (mark 20%); the sign is right in 6, 6 and 6 of 6 (mark 100%). That passes.", "Undoped oxides' lattice constants at room temperature, in r²SCAN+rVV10, PBEsol and the LDA: 12 values are off by a mean 0.2%, 0.3% and 1.2%, or with signs −0.2%, −0.3% and −1.2% (mark 0.5%). That passes.", "Undoped oxides' optical permittivity, which for the first method is PBEsol's on its structure, in r²SCAN+rVV10, PBEsol and the LDA: 7 values are off by a mean 15%, 16% and 15%, or with signs 15%, 16% and 15% (mark 10%). That misses.", "Undoped oxides' gaps, mostly optical ones, in HSE06, the dielectric-dependent hybrid, r²SCAN+rVV10, PBEsol and the LDA: 18 values are off by a mean 8%, 6%, 29%, 42% and 40%, or with signs −2.6%, 3.0%, −29%, −42% and −40% (mark 10%); 11 changes are off by 38%, 20%, 38%, 48% and 43% of their mean size (mark 50%); the sign is right in 10, 11, 10, 9 and 10 of 11 (mark 80%). That passes.", "Undoped rutile TiO₂ is much too soft here. Its permittivity in r²SCAN+rVV10 is about 270 along a and 440 along c, against a measured 90 and 167 at room temperature, and 115 and 251 at 4 K (Samara and Peercy). So it probably turns polar too readily with strain or dopants. In PBEsol even the stress-free crystal distorts, by its vibration at (½, ½, ¼), which the real one doesn't.", "A ferroelectric cell's permittivity is that of one frozen domain. So a dopant or strain that makes it more polar can lower it here, and yet raise it at room temperature, by bringing the Curie point nearer. No such permittivity has a check against measurements.", "A finer k-mesh moved a soft mode's force constant by up to 0.1 eV/Å² in rutile, anatase and SrTiO₃, which is about 3% of a permittivity of 100, and 30% of one of 1,000. Equivalent axes can differ by as much. Four cases were repeated whole on finer meshes, which moved their gaps by under 1%.", "In the first 63 repeats in Quantum ESPRESSO, with other potentials, PBEsol's 1/ε differed by a median 3%. Soft crystals differed more: KTaO₃'s permittivity was about 330 here and 2,500 there, and BaO's 109 and 75.", "A doped cell is one arrangement, and not an average over them. So the arrangement, and the cell's shape, can decide the sign of a change, and of a trend with the share.", "The learned potential slightly favours polar forms. Of the first 135 cells that were searched again from another seed, two ended lower, by 1 and 4 meV per formula unit. "], "static_permittivity_normal_to_the_film": {"r²SCAN+rVV10": 97.8, "PBEsol": 129, "LDA": 94.7}, "static_permittivity_along_a_b_c": {"r²SCAN+rVV10": [80.5, 80.5, 97.7], "PBEsol": [88.0, 88.0, 129], "LDA": [79.6, 79.6, 94.7]}, "mean_static_permittivity": {"r²SCAN+rVV10": 86.2, "PBEsol": 102, "LDA": 84.6}, "principal_static_permittivities": {"r²SCAN+rVV10": [62.8, 88.1, 108], "PBEsol": [71.0, 98.1, 136], "LDA": [63.6, 87.1, 103]}, "optical_permittivity_along_a_b_c": {"PBEsol on the r²SCAN+rVV10 structure": [6.51, 6.51, 7.38], "PBEsol": [6.45, 6.45, 7.36], "LDA": [6.55, 6.55, 7.43]}, "normal to the film": {"static_permittivity's_numerical_range": {"r²SCAN+rVV10": [95.0, 101], "PBEsol": [124, 135], "LDA": [92.2, 97.4]}, "permittivity_between_fields_of_±1_MV_per_cm": {"r²SCAN+rVV10": 95.0, "PBEsol": 120, "LDA": 92.3}, "polarisation_gained_in_each_field_uC_per_cm2": {"r²SCAN+rVV10": [8.04, 8.61], "PBEsol": [9.84, 11.28], "LDA": [7.8, 8.37]}, "energy_stored_in_each_field_J_per_cm3": {"r²SCAN+rVV10": [3.92, 4.25], "PBEsol": [4.62, 5.5], "LDA": [3.8, 4.16]}}, "soft_mode_along_a_b_c_per_cm": {"r²SCAN+rVV10": [67, 67, 125], "PBEsol": [64, 64, 110], "LDA": [63, 63, 126]}, "its_share_of_the_ions'_permittivity": {"r²SCAN+rVV10": [0.17, 0.17, 0.54], "PBEsol": [0.15, 0.15, 0.63], "LDA": [0.16, 0.16, 0.49]}, "the_cell's_lowest_and_highest_optical_vibration_per_cm": {"PBEsol": [64, 838]}, "gap_eV": {"r²SCAN+rVV10": 2.46, "PBEsol": 2.08, "LDA": 2.07, "HSE06": 3.68, "dielectric-dependent hybrid": 3.44}, "dielectric-dependent_hybrid's_share_of_exact_exchange": 0.147, "space_group": {"r²SCAN+rVV10": "Cm, whose arrangement is itself polar", "PBEsol": "Cm, whose arrangement is itself polar", "LDA": "Cm, whose arrangement is itself polar"}, "a_b_c_A": {"r²SCAN+rVV10": [4.48, 4.48, 2.984], "PBEsol": [4.491, 4.491, 2.976], "LDA": [4.446, 4.446, 2.957]}, "angles_deg": {"r²SCAN+rVV10": [89.9, 89.9, 89.1], "PBEsol": [89.9, 89.9, 89.0], "LDA": [89.9, 89.9, 89.2]}, "volume_per_formula_unit_A3": {"r²SCAN+rVV10": 29.94, "PBEsol": 30.01, "LDA": 29.22}, "mean_polar_shift_of_Ti_along_a_b_c_A": {"r²SCAN+rVV10": [-0.007, -0.007, -0.051], "PBEsol": [-0.01, -0.01, -0.054], "LDA": [-0.005, -0.005, -0.047]}, "polarisation_of_the_ions'_shifts_by_formal_charges_uC_per_cm2": {"r²SCAN+rVV10": 8.6, "PBEsol": 9.3, "LDA": 8.1}, "as_a_film": {"normal_along_a_b_c": [0.0, 0.0, 1.0], "mean_stress_in_the_plane_GPa": {"r²SCAN+rVV10": -7.7, "PBEsol": -7.0, "LDA": -7.8}, "energy_over_the_stress-free_cell_meV_per_formula_unit": {"r²SCAN+rVV10": 28.0, "PBEsol": 26.0, "LDA": 28.2}}, "what_explains_them_in_r²SCAN+rVV10": {"by_element": {"Al": {"mean_bond_A": 1.889, "shortest_bond_A": 1.882, "coordination": 6.0, "largest_shift_A": 0.03, "mean_PBEsol_born_charge_along_a_b_c_e": [3.62, 3.62, 3.83]}, "Ti": {"mean_bond_A": 1.931, "shortest_bond_A": 1.798, "coordination": 5.8, "largest_shift_A": 0.19, "mean_PBEsol_born_charge_along_a_b_c_e": [5.98, 5.98, 6.88]}, "O": {"largest_shift_A": 0.07, "mean_PBEsol_born_charge_along_a_b_c_e": [-2.92, -2.92, -3.35]}, "F": {"largest_shift_A": 0.09, "mean_PBEsol_born_charge_along_a_b_c_e": [-1.63, -1.63, -1.68]}}, "framework's_bonds": {"ideal": 48, "lost": 0, "new": 0}, "valence_edge": {"over_the_mean_potential_at_the_oxygen_cores_eV": 122.75, "elements'_shares": {"O": 0.98}}, "conduction_edge": {"over_the_mean_potential_at_the_oxygen_cores_eV": 125.22, "elements'_shares": {"Ti": 0.93, "O": 0.06}}}, "changes": {"from": "rutile TiO₂ with 1 Al for Ti and 1 F for O in 8 formula units, in the lowest arrangement found, as a (001) film at 0% biaxial strain", "1000 over the static permittivity normal to the film": {"r²SCAN+rVV10": 1.7, "PBEsol": 1.9, "LDA": 1.8, "methods_agree_on_the_sign": "yes"}, "1000 over the mean static permittivity": {"r²SCAN+rVV10": 0.5, "PBEsol": 0.9, "LDA": 1.3, "methods_agree_on_the_sign": "yes"}, "the permittivity between fields of ±1 MV/cm normal to the film": {"r²SCAN+rVV10": -16.0, "PBEsol": -24.0, "LDA": -15.7, "methods_agree_on_the_sign": "yes"}, "the gap, in eV": {"r²SCAN+rVV10": 0.03, "PBEsol": 0.01, "LDA": 0.03, "HSE06": 0.03, "dielectric-dependent hybrid": -0.01, "methods_agree_on_the_sign": "too close to tell"}}, "r²SCAN+rVV10_structure": {"cell_A": [[4.513, 4.513, 0.004], [4.446, -4.446, 0.0], [-4.483, -0.038, -5.97]], "fractional_positions": {"Al": "0.3698 0.8714 0.7428", "Ti": "0.1244 0.6337 0.2673; 0.8890 0.3849 0.7698; 0.2409 0.2515 0.5030; 0.6197 0.1359 0.2718; 0.0288 0.9983 0.9966; 0.7408 0.7479 0.4958; 0.4956 0.4947 0.9895", "O": "0.3750 0.1731 0.7478; 0.3750 0.5747 0.7478; 0.0560 0.7529 0.5058; 0.4469 0.7524 0.5048; 0.1205 0.3167 0.2445; 0.1205 0.9278 0.2445; 0.1990 0.5017 0.0033; 0.8744 0.0708 0.7494; 0.8744 0.6786 0.7494; 0.5513 0.2503 0.5006; 0.9429 0.2497 0.4994; 0.6260 0.4248 0.2460; 0.3106 0.9953 0.9907; 0.6260 0.8211 0.2460; 0.8050 0.5008 0.0015", "F": "0.6875 0.9909 0.9819"}}, "run_times": ["a search with the learned potential PET-MAD, 2 runs (24 atoms): 65 to 152 s each on 16 vCPUs (AMD EPYC).", "a search with the learned potential PET-MAD (24 atoms): 161 s on 32 vCPUs (AMD EPYC).", "PBEsol relaxation in VASP, 7 runs (24 atoms): 136 to 398 s each on 16 vCPUs (AMD EPYC, Intel Xeon).", "PBEsol forces on displaced atoms in VASP, 16 runs (24 atoms): 540 to 1,081 s each on 16 vCPUs (AMD EPYC, Intel Xeon).", "r²SCAN+rVV10 relaxation in VASP, 2 runs (24 atoms): 977 to 1,019 s each on 16 vCPUs (AMD EPYC).", "PBEsol permittivity and Born charges by perturbation theory in VASP, 3 runs (24 atoms): 864 to 1,133 s each on 16 vCPUs (AMD EPYC).", "r²SCAN+rVV10 forces on displaced atoms in VASP, 9 runs (24 atoms): 391 to 1,068 s each on 16 vCPUs (AMD EPYC, Intel Xeon).", "r²SCAN+rVV10 relaxation under constant forces in VASP, 2 runs (24 atoms): 802 to 1,299 s each on 16 vCPUs (AMD EPYC).", "r²SCAN+rVV10 levels on a fine mesh in VASP (24 atoms): 403 s on 16 vCPUs (AMD EPYC).", "PBEsol relaxation under constant forces in VASP, 2 runs (24 atoms): 277 to 299 s each on 16 vCPUs (AMD EPYC).", "PBEsol levels on a fine mesh in VASP, 3 runs (24 atoms): 177 to 286 s each on 16 vCPUs (AMD EPYC, Intel Xeon).", "LDA relaxation in VASP, 2 runs (24 atoms): 296 to 398 s each on 16 vCPUs (AMD EPYC).", "LDA forces on displaced atoms in VASP, 5 runs (24 atoms): 154 to 689 s each on 16 vCPUs (AMD EPYC, Intel Xeon).", "LDA permittivity and Born charges by perturbation theory in VASP (24 atoms): 894 s on 16 vCPUs (AMD EPYC).", "LDA relaxation under constant forces in VASP, 2 runs (24 atoms): 222 to 238 s each on 16 vCPUs (AMD EPYC, Intel Xeon).", "LDA levels on a fine mesh in VASP (24 atoms): 125 s on 16 vCPUs (AMD EPYC).", "HSE06 single point in VASP, 2 runs (24 atoms): 399 to 625 s each on 32 vCPUs (AMD EPYC, Intel Xeon).", "dielectric-dependent hybrid single point in VASP (24 atoms): 471 s on 32 vCPUs (AMD EPYC)."]}